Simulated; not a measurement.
{"formula": "YSc3O", "space_group": "P2_1/c", "property": "altermagnetism and spin splitting", "method": {"name": "r²SCAN", "program": "dft", "known_error": "Its classing of a given order agreed with a second analysis for all 137 antiferromagnets in our tests, so it is as sure as the calculated order and structure."}, "notes": ["These values belong to the calculated collinear order, which may well not be the real one, and another order would have others."], "caution": "The crystal's structure or ground state is in some doubt; see the notes after the results.", "structure": {"cell": {"a": 8.691, "b": 5.747, "c": 8.462, "beta": 101.63}, "sites": [["Y", "4e", 0.0639, 0.1052, 0.1906], ["Sc", "4e", 0.2096, 0.5913, 0.0672], ["Sc", "4e", 0.3348, 0.0726, 0.9446], ["Sc", "4e", 0.4458, 0.5846, 0.8158], ["O", "4e", 0.4395, 0.7435, 0.0596]], "relaxed_in": "r²SCAN", "starting_structure": "a calculated one from the Alexandria database"}, "values": {"is_altermagnet": false, "largest_spin_moment_within_a_sphere_μB": 0.19, "best_other_order_less_best_altermagnet_meV_per_magnetic_atom": -8.6}, "ground_state": {"method": "r²SCAN", "program": "dft", "energy_above_hull_meV_per_atom": 79, "magnetic_order": "antiferromagnetic"}, "notes_on_the_results": {"notes": ["In the calculated order, spins are opposed in all of the Sc2–Sc2 pairs at 2.96 Å and in none of the Sc1–Sc2 pairs at 3.22 Å. An element's sites are numbered as they come in the structure. The real crystal's pattern can be another.", "It isn't an altermagnet, since a translation takes one spin's atoms to the other's, which makes the two spins' bands the same at every k-point. Of the orders that were searched, the best altermagnet lies 8.6 meV per magnetic atom higher. That compares the best order of each sort on the structure and k-points of the search's rougher runs, and so leaves out what each gains by relaxing.", "The remaining notes are on the crystal's structure and ground state.", "DFT often gives a metal weak moments that the real one lacks, so this one's may not be real."]}}